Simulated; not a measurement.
{"formula": "ZrCoGe", "space_group": "P4/nmm", "property": "magnetic ordering temperature, exchange couplings and magnons", "method": {"name": "r²SCAN linear response, with a classical Monte Carlo", "program": "The DFT code and UppASD 6.0.2"}, "notes": ["The spins are turned slightly, with all the electrons free to relax, and the energy is mapped on E = −Σ J e·e over pairs of unit vectors, so a positive J favours parallel spins.", "The Curie–Weiss temperature is much rougher than an ordering temperature, and can have the wrong sign where couplings compete.", "A coupling's neighbours are the number of such pairs that an atom of its first site has, on average.", "The remaining notes are on the crystal's structure and ground state.", "r²SCAN puts the magnetic metals Cr, Fe and Co too low in energy beside many of their compounds, so one that has been made can seem unstable, most of all where that element is among its competing phases.", "r²SCAN can give a metal moments that are too large, or that the real one lacks, and can choose the wrong order."], "caution": "Some of these results are doubtful; see the notes after them.", "structure": {"origin_choice": 2, "cell": {"a": 3.903, "c": 6.28}, "sites": [["Zr", "2c", 0.25, 0.25, 0.3071], ["Co", "2a", 0.75, 0.25, 0], ["Ge", "2c", 0.25, 0.25, 0.7704]], "relaxed_in": "r²SCAN", "starting_structure": "a calculated one from the Alexandria database"}, "values": {"curie_temperature_K": 193, "mean_field_temperature_K": 257, "curie_weiss_temperature_K": 257, "model_keeps_the_order": true, "magnon_bandwidth_meV": 338, "spin_wave_stiffness_meV_Å2": 710, "exchange_stiffness_pJ_per_m": 5.3, "mean_spins_with_what_they_induce_μB": {"Co": 0.89}, "chief_couplings": [{"pair": "Co–Co", "distance_Å": 2.76, "neighbours": 4, "J_meV": 14.4}, {"pair": "Co–Co", "distance_Å": 3.9, "neighbours": 4, "J_meV": -0.8}, {"pair": "Co–Co", "distance_Å": 5.52, "neighbours": 4, "J_meV": -2.9}, {"pair": "Co–Co", "distance_Å": 6.17, "neighbours": 8, "J_meV": -0.6}, {"pair": "Co–Co", "distance_Å": 6.28, "neighbours": 2, "J_meV": 1.9}, {"pair": "Co–Co", "distance_Å": 6.86, "neighbours": 8, "J_meV": 1.4}, {"pair": "Co–Co", "distance_Å": 8.8, "neighbours": 8, "J_meV": -0.6}, {"pair": "Co–Co", "distance_Å": 8.8, "neighbours": 8, "J_meV": 0.4}]}, "ground_state": {"method": "r²SCAN", "program": "dft", "energy_above_hull_meV_per_atom": 24, "magnetic_order": "ferromagnetic"}, "notes_on_the_results": {"notes": ["In this calculation it is a metal.", "All of one atom's couplings add up to: Co +66.5 meV. The model fades them out between 12 and 24 Å, and each sum is of the faded ones, though the chief couplings are given whole. Couplings that aren't listed change these sums markedly.", "In the model this order is stable against every small turn, so no spiral, canting or other order lies lower.", "Moments this small change their size as they turn, which the model leaves out, so the temperatures may be wrong by a factor of two or more. Couplings that oppose this order cancel 33% of those that favour it. The Monte Carlo's figure is sensitive to errors in that share.", "The magnons are from linear spin-wave theory without anisotropy. Their stiffness is the geometric mean of three principal values that run from 630 to 910 meV Å². The higher magnons would be broadened by the electrons' spin flips. The model holds these small moments at a fixed size, so its magnons may be far off.", "The response is on a k-mesh of 1,000 points, with a smearing of 0.1 eV.", "A metal's distant couplings converge slowly. In our test on 142 metals of up to 16 atoms, by the force theorem, a k-mesh 1.5 times as fine, with the couplings faded out by 36 Å, changed the mean-field temperature by a median 1%. It changed those stiffnesses and magnon speeds that we would give as values by a median 3%, and one in ten by over 14%, and it reversed the order's stability against small turns in 9 of the metals.", "The remaining notes are on the crystal's structure and ground state.", "The crystal lies 24 meV per atom above another structure of this formula, one from the Materials Project in space group Pnma."]}, "run_times": {"this_property": ["r²SCAN single point (6 atoms, 150 k-points, spin-polarised, light settings): 7 s on 4 vCPUs (Intel Xeon).", "r²SCAN single point with exchange couplings (6 atoms, 1,000 k-points, spin-polarised): 3.9 min on 8 vCPUs (Intel Xeon).", "UppASD, classical Heisenberg Monte Carlo temperature scan with the model's ground state and spin waves (2 spins and 1,230 couplings per cell, supercells of some thousands of spins): 3.6 min on 4 vCPUs (AMD EPYC).", "Together these used 46 vCPU-minutes."]}}